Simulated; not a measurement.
{"formula": "RhGaGe", "space_group": "F-43m", "property": "orbital make-up of the electronic states", "method": {"name": "r²SCAN, with Löwdin's projections of the states", "program": "our DFT code", "known_error": "In our tests on 61 crystals, our DFT code and VASP agreed within 0.05 eV on a centre and 1 point on a share nine times in ten, but another choice of orbitals often changes a share by 10 to 60% of itself, and typically moves a centre by 0.1 eV, or by 0.3 for an early metal's d and 0.7 for a metal's p."}, "notes": ["Our DFT code projects the states on free atoms' orbitals, made orthogonal by Löwdin's method, and our own script averages over energy, so counts and shares are approximate.", "A shell's centre is the mean energy of the middle 80% of its filled states, over all its element's atoms, and its marks are the means around their 10% and 90% points. Its count includes its share of the bonds, so a formally empty shell has one too.", "Energies are from the Fermi level, and states are counted down to −12 eV, or −17 for Ga 4s, Ga 4p, Ge 4s and Ge 4p. A shell may have gaps between its marks, so its centre is a mean and needn't be a level. Weight in a distant band can pull a mark far out, and the centre too.", "Densities of states are of both spins, and are converged to about 5%, except beside narrow peaks and in dips. Those at the Fermi level are averaged over about 0.1 eV, so beside a steep edge they take in its tail.", "The rest of the states lies in shells that aren't named, such as most elements' outer s, or in no orbital, as between the atoms. Most metals' empty p shells aren't projected on, so their neighbours' counts and shares take in part of that weight."], "structure": {"cell": {"a": 5.866}, "sites": [["Rh", "4a", 0, 0, 0], ["Ga", "4c", 0.25, 0.25, 0.25], ["Ge", "4d", 0.75, 0.75, 0.75]], "relaxed_in": "r²SCAN", "starting_structure": "a calculated one from the Alexandria database"}, "values": {"filled_shells": {"Rh 4d": {"electrons_per_atom": 8.4, "centre_eV": -2.84, "lower_mark_eV": -5.2, "upper_mark_eV": -1.1}, "Ga 4s": {"electrons_per_atom": 1.1, "centre_eV": -6.63, "lower_mark_eV": -9.6, "upper_mark_eV": -1.9}, "Ga 4p": {"electrons_per_atom": 1.9, "centre_eV": -4.07, "lower_mark_eV": -9.7, "upper_mark_eV": -0.6}, "Ge 4s": {"electrons_per_atom": 1.4, "centre_eV": -8.87, "lower_mark_eV": -10.7, "upper_mark_eV": -3.3}, "Ge 4p": {"electrons_per_atom": 2.5, "centre_eV": -3.79, "lower_mark_eV": -7.2, "upper_mark_eV": -0.7}}, "states_at_the_fermi_level_per_eV_per_atom": 0.55, "mean_states_per_eV_per_atom_in_ranges_from_the_fermi_level": {"−1.5 to 0 eV": 0.52, "−0.3 to 0 eV": 0.59, "0 to 0.3 eV": 0.48, "0 to 1.5 eV": 0.33}, "shares_at_the_fermi_level_percent": {"Rh 4d": 38, "Ge 4p": 24, "Ga 4p": 18, "Ge 4s": 8, "Ga 4s": 7, "the rest": 4}, "states_at_the_fermi_level_per_eV_per_atom_of_its_element": {"Rh 4d": 0.63, "Ga 4s": 0.12, "Ga 4p": 0.3, "Ge 4s": 0.14, "Ge 4p": 0.41}}, "ground_state": {"method": "r²SCAN", "program": "our DFT code", "energy_above_hull_meV_per_atom": 121, "magnetic_order": "none"}, "notes_on_the_results": {"notes": ["Within 1.5 eV of the Fermi level the density of states, per eV and atom and averaged over about 0.1 eV, is highest (0.60) at −0.40 eV. Within 1.5 eV of the Fermi level it is lowest (0.21) at the upper end of that range."]}, "run_times": {"this_property": ["Our DFT code, r²SCAN single point with density of states (3 atoms, 11×11×11 k-mesh, 19×19×19 k-mesh for the density of states): 20 s on 4 vCPUs (Intel Xeon)."]}}